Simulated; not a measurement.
{"fragment": "H2O", "formula": "H2O", "covered_by": "O*, 16 in the cell, or 11.8 a nm²", "face": "Mo₃Si(110)", "about": "Part of a network of reactions for the thermal atomic layer deposition of Mo3Si on itself. The slab was cut from the crystal at rev-vdW-DF2's lattice (a = 4.891 Å), and is 6.7 Å thick, with its lowest 44% of atoms held and Si outermost. In rev-vdW-DF2 it had the lowest surface energy of 15 endings of 5 low-index faces that aren't polar, each in its smallest cell, at chemical potentials midway between those of the film's equilibria with its two neighbouring solids. In rev-vdW-DF2's tests of this slab with Cl, CO and an adatom, a finer k-mesh than the energies' moved an energy of adsorption by up to 0.008 eV (0.5%), a wider cell (where the site was the same) by 0.005 eV (0.3%), and more held layers by 0.05 eV (3.1%), where the percentages are of those energies' mean size.", "method": "Plane-wave PAW DFT in our DFT code. rev-vdW-DF2 made the structures and vibrations, from starts that learned potentials proposed, and r²SCAN+rVV10, optB88-vdW and RPBE are single points on those structures. optB88-vdW is close kin to rev-vdW-DF2, so their agreement shows little. RPBE has no dispersion, so it binds large fragments too weakly, to the slab and to each other. A star marks what is adsorbed. Energies are electronic, with no zero-point energy unless they say so. PET-MAD ran with D3 dispersion. The slab is Mo48Si24, with its lowest 32 atoms held, in a cell of 1.35 nm² by 22.5 Å, with a dipole correction. Its k-mesh is 2×2 shifted for structures and 3×3 shifted for energies, which are extrapolated from a Gaussian smearing of 0.2 eV. Each energy had a search for lower electronic states. rev-vdW-DF2's also tested for a magnet, and the other methods have spin only where it found one. In a bond or a structure the slab's atoms are marked (s) and the layer's (l), and z is from the slab's highest atom under the layer alone. Atoms count as bonded within 1.22 times the sum of their covalent radii plus 0.1 Å, and hollows of different stacking aren't told apart. Wavenumbers are with the slab held still, so by the reduced mass the stretch of a bond to one of its atoms is too low, by up to about half where that atom is much the lighter. The layer is held still too, so the stretch of a heavy atom's bond to one of its light atoms can be several times too low. The layer's copies are spectators, and whatever the equation names is added to them. Every structure has that same count, which stay whole on the slab but are arranged anew, and its energy is taken against the layer alone, as its own search arranged it, which needn't be the lowest way. What is added can squeeze the spectators into the rest of a small cell, which can cost more than on a wide face at this coverage. Only a metal atom that is added, bare or in a complex, may bond to spectators, and not if one of its ligands is their like. Any other bond to one counts as another species, and so as another step. Whether such a layer would form, or last at a process's temperature, isn't tested here.", "the_layer_alone_in_rev-vdW-DF2": {"copies_by_their_bonds": {"O to 2 Mo and 1 Si": 14, "O to 2 Si": 2}, "it_rebuilds_the_face": "It moves atoms of the slab by up to about 1.1 Å."}, "known_errors": ["Against 9 binding energies of H, O and small molecules on Ru, Rh and Ir, derived from measurements, the mean absolute error was 0.33 eV (29% of the mean size) in rev-vdW-DF2, 0.49 (43%) in r²SCAN+rVV10, 0.33 (29%) in optB88-vdW and 0.29 (25%) in RPBE. In rev-vdW-DF2, all of them were too strong. RPBE's error is mostly that of NH₃ and two alkanes, which it binds too weakly or not at all. In rev-vdW-DF2, 7 differences between them of over 0.2 eV (0.61 on average) were 25% off, and 100% had the right sign. So rev-vdW-DF2 missed our pass mark (0.2 eV and 25%, with differences under 50% off and 85% right in sign). Trends between faces are barely tested. No measured case had a halogen, a precursor or a large ligand, or was on Mo or a compound.", "That check is of clean faces. Among spectators only two values were checked, water's binding among O on Ru and CO's barrier to burning among O on Rh (with 0.44 of a layer, against the measured 0.5), and the mean absolute error was 0.18 eV (20% of the mean size) in rev-vdW-DF2, 0.33 (37%) in r²SCAN+rVV10, 0.18 (21%) in optB88-vdW and 0.27 (30%) in RPBE. These are too few for a pass.", "A lower arrangement may exist. A fragment that is no step's reactant has seldom had such a start.", "Of 161 random states and tops on covered faces, a search twice as long from another seed found one lower by over 0.1 eV for 29 (18%), by 1.12 eV at most, and only a higher one for 25. It found one for 1 of the 2 that had none.", "In 14 random cases with no spin in the narrower cells, VASP's r²SCAN+rVV10 gave the saddles' heights over their two ends within 0.008 eV of this program's on average (1.0% of their mean size), and 0.04 eV at worst."], "search": "The learned potential PET-MAD relaxed 120 starts, and then 64 changes to the lowest. Some were set aside, as it bonded to a spectator (40 starts). Another learned potential relaxed the lowest again. DFT relaxed 4 of the proposed structures.", "reaction": "H2O(g) → H2O*", "its_energy_eV": {"covered": {"rev-vdW-DF2": -1.01, "r²SCAN+rVV10": -1.16, "optB88-vdW": -1.02, "RPBE": -0.44, "range": "0.72 eV, 79% of their mean size (0.15 eV without RPBE)", "signs": "agree"}, "clean": {"rev-vdW-DF2": -0.6, "r²SCAN+rVV10": -0.7, "optB88-vdW": -0.6, "RPBE": -0.2}}, "rise_from_the_clean_face_eV": {"rev-vdW-DF2": -0.41, "r²SCAN+rVV10": -0.47, "optB88-vdW": -0.41, "RPBE": -0.23, "range": "0.24 eV, 63% of their mean size (0.06 eV without RPBE)", "signs": "agree"}, "in_rev-vdW-DF2": {"bonded": "O to 1 Si", "bonded_on_the_clean_face": "O to 1 Mo", "bonds_to_the_slab_Å": {"O1–Si(s)": [1.88]}, "own_bonds_Å": {"O1–H2": 0.98, "O1–H3": 1.04}, "bader_charge_e": -0.02, "bader_charges_e": {"O1": -1.26, "H2": 0.6, "H3": 0.64}, "work_function_eV": {"the_layer_alone": 5.89, "with_it": 5.39}, "to_the_nearest_spectators_Å": ["H3–O(l) 1.53", "O1–O(l) 2.59", "O1–O(l) 2.67"], "structure_Å": "O1 0.00 0.00 1.26; H2 0.18 -0.70 1.92; H3 0.89 0.46 0.96; Si(s) -0.62 -0.66 -0.38; O(l) 1.97 0.79 -0.06; O(l) -2.10 -1.14 0.26; O(l) -0.02 2.33 -0.06"}, "doubts": ["Some of these results are doubtful; see the notes after them."], "notes_on_the_results": {"doubts": ["H2O*, with the layer, moves an atom of the slab by about 1.13 Å, so it doesn't simply lie on the face as that was cut.", "In rev-vdW-DF2 1 of 4 starts of H2O* didn't stay as they were. The lowest of those became OH* + H*, 0.45 eV below the given state, which may be short-lived."]}, "run_times": ["a search for a fragment's layers with the learned potential PET-MAD (104 atoms): 3,660 s on 16 vCPUs (AMD EPYC).", "anneals by molecular dynamics, and relaxations with a learned potential, and not DFT (88 atoms): 90 s on one shared H100.", "relaxations with a learned potential, and not DFT, 2 runs (88 to 91 atoms): 2 s each on one shared H100.", "rev-vdW-DF2 relaxation of a slab in our DFT code, 8 runs (88 to 91 atoms): 62 to 213 s each on 16 vCPUs (AMD EPYC, Intel Xeon).", "rev-vdW-DF2 single point on a slab in our DFT code, with a search for lower electronic states, 3 runs (88 to 91 atoms): 33 to 537 s each on 16 vCPUs (AMD EPYC, Intel Xeon).", "a search for a fragment's poses with the learned potential PET-MAD (75 atoms): 124 s on 16 vCPUs (AMD EPYC).", "a search for a fragment's poses among spectators with the learned potential PET-MAD (91 atoms): 895 s on 16 vCPUs (Intel Xeon).", "r²SCAN+rVV10 single point on a slab in our DFT code, with a search for lower electronic states, 2 runs (88 to 91 atoms): 220 to 402 s each on 16 vCPUs (AMD EPYC, Intel Xeon).", "optB88-vdW single point on a slab in our DFT code, with a search for lower electronic states, 2 runs (88 to 91 atoms): 63 to 86 s each on 16 vCPUs (AMD EPYC, Intel Xeon).", "RPBE single point on a slab in our DFT code, with a search for lower electronic states, 2 runs (88 to 91 atoms): 55 to 64 s each on 16 vCPUs (AMD EPYC).", "rev-vdW-DF2 force constants of an adsorbate by finite differences in our DFT code (91 atoms): 504 s on 16 vCPUs (Intel Xeon)."]}